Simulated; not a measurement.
{"formula": "GdInO3", "space_group": "P6_3cm", "property": "Bader charges", "method": {"name": "r²SCAN, with Bader's analysis of the density", "program": "our DFT code", "known_error": "In our tests on over 100 crystals, our DFT code's and VASP's mean charges of an element differed by 0.01 e in the median, and by about 0.3 e at most, in perchlorates, where our DFT code's match a calculation with all the electrons."}, "notes": ["A Bader charge is not an oxidation state: in a salt it's usually smaller, and in an alloy it also counts how the atoms share the space.", "Our own script averages the atoms' charges, and gives any maximum of the density on a bond between two like atoms of a non-metal or metalloid to those atoms.", "The remaining notes are on the crystal's structure and ground state.", "The gap of an oxide of Zn, Cd, In or tetravalent Sn in r²SCAN is often half the real one.", "r²SCAN can choose the wrong magnetic order, or give one to a crystal that really has none."], "caution": "The crystal's structure or ground state is in some doubt; see the notes after the results.", "values": {"mean_charges_e": {"Gd": 2.18, "In": 1.89, "O": -1.36}, "mean_basin_volumes_Å3": {"Gd": 14.5, "In": 13.7, "O": 14.6}}, "structure": {"cell": {"a": 6.358, "c": 12.344}, "sites": [["Gd", "2a", 0, 0, 0], ["Gd", "4b", "1/3", "2/3", 0.0364], ["In", "6c", 0.3336, 0, 0.2709], ["O", "2a", 0, 0, 0.3], ["O", "4b", "1/3", "2/3", 0.2453], ["O", "6c", 0.3065, 0, 0.1011], ["O", "6c", 0.3609, 0, 0.4392]], "relaxed_in": "r²SCAN", "starting_structure": "a measured one from the Crystallography Open Database"}, "ground_state": {"method": "r²SCAN", "program": "our DFT code", "energy_above_hull_meV_per_atom": 0, "magnetic_order": "ferrimagnetic", "kind_of_order_is_decided_in_this_method": false}, "notes_on_the_results": {"notes": ["The remaining notes are on the crystal's structure and ground state.", "Learned potentials relaxed some other structures of this formula and put them higher, and DFT didn't calculate them, so one may still be lower.", "The magnetic order is undecided, since the lowest states are too close to rank with confidence.", "The gap depends on the order: in r²SCAN and on the same k-points, another state, with opposed spins and no net moment, has a gap that is 0.11 eV wider."]}, "run_times": {"this_property": ["Our DFT code, r²SCAN single point with Bader charges (30 atoms, 108 k-points, spin-polarised): 39 s on 16 vCPUs (AMD EPYC)."]}}